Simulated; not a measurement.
{"formula": "Mg8Ag2Sn", "space_group": "C2/m", "property": "optical response and colour of a metal", "method": {"name": "r²SCAN", "program": "dft", "known_error": "In our tests on 21 metals, its reflectance near 633 nm missed the measured one by 4 percentage points in the median, but by 19 to 28 in copper, TiN and AuAl₂, and in an earlier test by 38 in VN."}, "notes": ["The spectrum is that of independent particles, without local fields or spin–orbit coupling. The free electrons' damping isn't calculated, but taken as 0.1 eV. The transitions between bands are smeared by 0.1 eV, and their lifetimes, which would smooth peaks and dips, are left out.", "A reflectance is a flat surface's at normal incidence, and the colour is that of its mirror reflection in daylight. They and ε are means over polarisations. The film is free-standing and has that mean ε, and the sunlight is AM1.5G. The sphere is far smaller than the wavelength, and a value for a range is a mean over photon energy.", "The lowest plasmon is taken as the first energy at which ε₁ rises through zero with an ε₂ under 2, or under 5 if that zero is sharp. The strongest peak of energy loss can lie far higher. Over 8 eV ε₁ often grazes zero, so the plasmon can be many eV wide, and another zero could have counted. Its energy hasn't been tested against measurement."], "values": {"unscreened_plasma_energy_of_free_electrons_eV": 5.32, "least_unscreened_plasma_energy_over_polarisations_eV": 4.88, "polarisation_of_plasmon_and_onset": "in the direction in which the crystal conducts best", "lowest_plasmon_eV": 10.79, "interband_onset_eV": null, "reflectance_percent": {"450 nm": 80, "550 nm": 78, "633 nm": 80, "650 nm": 80}, "permittivity_at_633_nm": {"ε1": -24, "ε2": 18}, "interband_ε2": {"0.5 eV": 143, "0.75 eV": 81, "1 eV": 52, "1.25 eV": 40, "1.5 eV": 31, "2 eV": 17, "3 eV": 6.1, "5 eV": 1.2}, "plasmonic_quality_−ε1/ε2_at_633_nm": 1.3, "colour_CIELAB": {"L*": 91, "a*": 1, "b*": -1, "C*": 1}, "sunlight_absorbed_by_an_opaque_piece_percent": 20, "daylight_through_a_10_nm_film_percent": 20, "width_of_hyperbolic_range_eV": 0.0, "absorption_of_a_small_sphere_in_water_um2_per_um3": {"400 to 700 nm": 9.6, "700 to 1350 nm": 2.3}, "mean_interband_ε2_from_800_to_2500_nm": 62}, "structure": {"cell": {"a": 7.906, "b": 12.844, "c": 5.084, "beta": 110.03}, "sites": [["Mg", "4g", 0, 0.2313, 0], ["Mg", "4i", 0.3976, 0, 0.2017], ["Mg", "8j", 0.2054, 0.1212, 0.6041], ["Ag", "4h", 0, 0.3055, 0.5], ["Sn", "2a", 0, 0, 0]], "relaxed_in": "r²SCAN", "starting_structure": "a calculated one from the Alexandria database"}, "ground_state": {"method": "r²SCAN", "program": "dft", "energy_above_hull_meV_per_atom": 108, "magnetic_order": "none"}, "notes_on_the_results": {"notes": ["The free electrons' plasma energy is 5.32 eV (6.1 at 34° from c, 4.9 at 54° from a and 4.9 along b). The plasmon is given for light polarised in the direction in which the crystal conducts best. With the transitions between bands, the lowest plasmon lies at 10.79 eV, where that polarisation's ε₁ rises through zero and ε₂, with the free electrons' part, is 0.42.", "For light polarised in the direction in which the crystal conducts best, the ε₂ of the transitions between bands is already over 1 at 0.3 eV, the lowest energy that is looked at, so no onset is given. A clear window, in which it stays under 1 just above the plasmon, is looked for only where the plasmon lies under 5 eV.", "At 633 nm, depending on the polarisation, the reflectance runs from 78 to 83%, a contrast of 5 points.", "The absorption of a small sphere of it in water has no strong, clear peak between 0.5 and 5 eV, but rises to 403 μm² per μm³ by 5 eV. The sphere's plasmon needs ε₁ near −3.5 and a small ε₂."]}, "run_times": {"this_property": ["r²SCAN single point with independent-particle optics (11 atoms, 270 k-points, 135-point k-mesh for the optics, 137 bands, k·p interpolation between the k-points): 63 s on 16 vCPUs (Intel Xeon)."]}}